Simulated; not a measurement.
{"formula": "C16H10Br2F4N6O2", "space_group": "P-1", "property": "electric field gradients and quadrupole couplings", "method": {"name": "r²SCAN+rVV10", "program": "dft", "known_error": "In our tests on 74 crystals, 83 quadrupole couplings of various elements lay typically 10% from the measured ones, and within 25% four times in five, though small ones can be far off."}, "notes": ["The gradients are for atoms at rest. Vzz is the tensor's principal value of largest size. A coupling is the size of eQVzz/h, for the isotope's tabulated quadrupole moment Q (Stone, IAEA, INDC(NDS)-0833, 2021). A site's number counts its element's sites in the structure's order.", "Our tests had no ²H, and no ¹⁴N in a molecule. Where water or a CH₃, NH₃ or NH₄ group turns, a measured coupling is an average, and can be far smaller.", "The remaining notes are on the crystal's structure and ground state.", "In a crystal of molecules, the gap in r²SCAN+rVV10 was typically 35 to 45% narrower than by G₀W₀ in our tests."], "values": {"sites": {"C1": {"Vzz_1e21_V_per_m2": 4.04, "asymmetry": 0.5}, "C2": {"Vzz_1e21_V_per_m2": 2.52, "asymmetry": 0.55}, "C3": {"Vzz_1e21_V_per_m2": 3.4, "asymmetry": 0.65}, "C4": {"Vzz_1e21_V_per_m2": 4.0, "asymmetry": 0.5}, "C5": {"Vzz_1e21_V_per_m2": 2.22, "asymmetry": 0.71}, "C6": {"Vzz_1e21_V_per_m2": 3.5, "asymmetry": 0.26}, "C7": {"Vzz_1e21_V_per_m2": 3.36, "asymmetry": 0.63}, "C8": {"Vzz_1e21_V_per_m2": 3.27, "asymmetry": 0.56}, "H1": {"Vzz_1e21_V_per_m2": 2.72, "asymmetry": 0.06, "isotope": "2H", "quadrupole_coupling_size_MHz": 0.188, "highest_NQR_line_MHz": 0.144}, "H2": {"Vzz_1e21_V_per_m2": 3.52, "asymmetry": 0.14, "isotope": "2H", "quadrupole_coupling_size_MHz": 0.244, "highest_NQR_line_MHz": 0.191}, "H3": {"Vzz_1e21_V_per_m2": 2.88, "asymmetry": 0.19, "isotope": "2H", "quadrupole_coupling_size_MHz": 0.199, "highest_NQR_line_MHz": 0.159}, "H4": {"Vzz_1e21_V_per_m2": 2.74, "asymmetry": 0.09, "isotope": "2H", "quadrupole_coupling_size_MHz": 0.189, "highest_NQR_line_MHz": 0.146}, "H5": {"Vzz_1e21_V_per_m2": 2.79, "asymmetry": 0.07, "isotope": "2H", "quadrupole_coupling_size_MHz": 0.193, "highest_NQR_line_MHz": 0.148}, "O": {"Vzz_1e21_V_per_m2": -13.7, "asymmetry": 0.47, "isotope": "17O", "quadrupole_coupling_size_MHz": 8.5, "highest_NQR_line_MHz": 2.45}, "N1": {"Vzz_1e21_V_per_m2": -10.4, "asymmetry": 0.47, "isotope": "14N", "quadrupole_coupling_size_MHz": 5.12, "highest_NQR_line_MHz": 4.44}, "N2": {"Vzz_1e21_V_per_m2": -5.92, "asymmetry": 0.33, "isotope": "14N", "quadrupole_coupling_size_MHz": 2.92, "highest_NQR_line_MHz": 2.43}, "N3": {"Vzz_1e21_V_per_m2": -10.0, "asymmetry": 0.47, "isotope": "14N", "quadrupole_coupling_size_MHz": 4.96, "highest_NQR_line_MHz": 4.3}, "Br": {"Vzz_1e21_V_per_m2": 85.5, "asymmetry": 0.1, "Vzz_axis": "towards a neighbouring C", "isotope": "79Br", "quadrupole_coupling_size_MHz": 638, "highest_NQR_line_MHz": 320}, "F1": {"Vzz_1e21_V_per_m2": 28.6, "asymmetry": 0.14}, "F2": {"Vzz_1e21_V_per_m2": 28.7, "asymmetry": 0.16}}}, "structure": {"cell": {"a": 4.987, "b": 5.652, "c": 16.213, "alpha": 98.03, "beta": 91.61, "gamma": 104.33}, "sites": [["C", "2i", -0.0033, 0.0555, 0.4201], ["C", "2i", 0.0529, 0.6241, 0.8689], ["C", "2i", 0.1538, 0.4355, 0.8269], ["C", "2i", 0.1398, 0.8304, 0.5194], ["C", "2i", 0.1382, 0.8845, 0.4385], ["C", "2i", 0.1781, 0.4344, 0.0742], ["C", "2i", 0.36, 0.9068, 0.8091], ["C", "2i", 0.4589, 0.718, 0.7664], ["H", "2i", 0.0687, 0.2457, 0.8361], ["H", "2i", 0.1832, 0.0731, 0.0541], ["H", "2i", 0.4287, 0.2708, 0.0011], ["H", "2i", 0.4473, 0.0976, 0.8016], ["H", "2i", 0.3761, 0.2408, 0.2756], ["O", "2i", 0.2718, 0.6507, 0.0619], ["N", "2i", 0.1548, 0.8601, 0.8596], ["N", "2i", 0.2708, 0.2437, 0.0406], ["N", "2i", 0.3566, 0.4824, 0.7747], ["Br", "2i", 0.328, 0.7377, 0.3562], ["F", "2i", -0.0152, 0.1096, 0.3429], ["F", "2i", 0.2757, 0.67, 0.5407]], "relaxed_in": "r²SCAN+rVV10", "starting_structure": "a measured one from the Crystallography Open Database"}, "ground_state": {"method": "r²SCAN+rVV10", "program": "dft", "energy_above_hull_meV_per_atom": 302, "magnetic_order": "none"}, "notes_on_the_results": {"notes": ["By Löwdin's projections, Br's p orbital along the axis of Vzz holds 1.12 electrons, and the two across it 1.94 each on average. These counts move charge from anions to cations, so they compare only between sites with like neighbours, and to about 0.03 electron. In our tests such counts followed large changes of a gradient, but not always those of about 10%.", "The remaining notes are on the crystal's structure and ground state.", "Its volume ends 8% smaller than in the measured structure from which it began. The calculation leaves out thermal and zero-point expansion."]}, "run_times": {"this_property": ["r²SCAN+rVV10 single point with electric field gradients (40 atoms, 112 k-points): 20 s on 16 vCPUs (AMD EPYC).", "r²SCAN+rVV10 single point (40 atoms, 112 k-points): 33 s on 16 vCPUs (AMD EPYC).", "Together these used 14 vCPU-minutes."]}}